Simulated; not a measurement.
{"material": "amorphous Sc₀.₉Ti₀.₁O₁.₅₅ on 4H-SiC", "family": "amorphous insulators on GaN and silicon carbide", "design": {"channel": "4H-SiC", "host": "Sc", "guest": "Ti", "share": 0.1, "nitrogen": 0}, "what": "one periodic stack of amorphous Sc₀.₉Ti₀.₁O₁.₅₅ and 4H-SiC(0001), with two interfaces", "formula": "Sc36Ti4C120H24O74Si120", "method": "Quenched from the melt with the learned potential PET-MAD, and partly relaxed in r²SCAN with the channel's inner planes held. The barriers use this stack's line-up, HSE06 edges for the channel, and dielectric-dependent PBE0 edges for the vibrating glass. The channel is two mirrored halves, whose backs are capped with hydrogen and face each other across a gap.", "check_against_measurements": {"summary": "Barriers for holes were compared with 18 photoemission values from three groups, mostly of simple oxides on GaN. A change of insulator within one group's values was 0.63 eV off, against 1.03 eV for predicting no change, but among the metal oxides alone it was hardly better than predicting no change. Barriers for electrons failed the same check (1.6 eV off, no better than no change), and oxynitrides, the interface's own dipole and the other properties are unchecked.", "properties": {"barrier for holes": {"bar": "missed, with an error in a change of 0.63 eV, where 0.5 was allowed and predicting no change gives 1.03", "least_change_taken_as_resolved": "0.65 eV"}}, "failed": {"barrier for electrons": "an error in a change of 1.63 eV, against a bar of 0.50 and 1.60 for predicting no change"}}, "known_limit": "Against 12 measured cases on GaN and SiC, ten of this method's conduction edges were within about 0.8 eV, as often high as low. MgO's was about 3 eV too low, and that of an oxide of Al and Ti 1.5 eV too high. So a change in the barrier for electrons between insulators was no better than predicting none.", "caveats": ["By our own rule, a cell is partly crystallised if its cations' strongest Bragg peak is over half a perfect crystal's. Glassy ones have 0.15 to 0.4 of it, and some lie between.", "The hybrid's gaps of these glasses can miss those of real films by about 2 eV either way. Silica's is 9.9 eV against a measured 8.9 (Afanas'ev and Stesmans, 2000), and MgO's barriers on GaN are 2.3 eV for holes and 0.1 for electrons, against a measured 1.2 and 2.8 (Supardan and colleagues, 2019)."], "quench_ps": 13.8, "partly_crystallised": false, "strongest_bragg_peak_of_the_cations": 0.408, "barriers_ev": {"electrons": 0.475, "holes": 2.259}, "r2scan_gap_at_one_k_point_ev": 1.799, "largest_force_left_ev_angstrom": 0.067, "structure_from_learned_potential": {"lattice_angstrom": [[9.228, 5.328, 0.0], [-9.228, 5.328, 0.0], [0.0, 0.0, 43.648]], "sites_fractional": [["Si", 0.9934, 0.5055, 0.6287], ["Si", 0.1644, 0.8392, 0.6281], ["Si", 0.9975, 0.005, 0.6282], ["Si", 0.1639, 0.3396, 0.627], ["Si", 0.3275, 0.6677, 0.6274], ["Si", 0.3309, 0.1712, 0.6282], ["Si", 0.4989, 0.503, 0.6279], ["Si", 0.6614, 0.8361, 0.6275], ["Si", 0.4934, 0.0002, 0.6289], ["Si", 0.6616, 0.3312, 0.6281], ["Si", 0.8293, 0.6696, 0.6276], ["Si", 0.8288, 0.1678, 0.6288], ["C", 0.1617, 0.6697, 0.6138], ["C", 0.331, 0.0042, 0.6137], ["C", 0.1645, 0.1708, 0.6139], ["C", 0.3321, 0.5034, 0.6132], ["C", 0.4948, 0.8352, 0.6138], ["C", 0.4977, 0.3349, 0.6135], ["C", 0.6643, 0.6703, 0.6133], ["C", 0.8305, 0.0022, 0.6137], ["C", 0.6616, 0.1654, 0.6138], ["C", 0.8272, 0.501, 0.614], ["C", 0.9971, 0.8368, 0.6139], ["C", 0.9952, 0.3375, 0.6142], ["Si", 0.1656, 0.667, 0.5704], ["Si", 0.3333, 0.0009, 0.5704], ["Si", 0.1664, 0.1672, 0.5703], ["Si", 0.3333, 0.5005, 0.5701], ["Si", 0.4992, 0.834, 0.5703], ["Si", 0.4996, 0.3334, 0.5703], ["Si", 0.6664, 0.6673, 0.5702], ["Si", 0.8329, 0.0005, 0.5704], ["Si", 0.6655, 0.1661, 0.5705], ["Si", 0.8322, 0.4999, 0.5704], ["Si", 0.9995, 0.8339, 0.5704], ["Si", 0.9988, 0.3341, 0.5706], ["C", 0.1667, 0.5, 0.5559], ["C", 0.3333, 0.8333, 0.5559], ["C", 0.1667, 1.0, 0.5559], ["C", 0.3333, 0.3333, 0.5559], ["C", 0.5, 0.6667, 0.5559], ["C", 0.5, 0.1667, 0.5559], ["C", 0.6667, 0.5, 0.5559], ["C", 0.8333, 0.8333, 0.5559], ["C", 0.6667, 1.0, 0.5559], ["C", 0.8333, 0.3333, 0.5559], ["C", 0.0, 0.6667, 0.5559], ["C", 0.0, 0.1667, 0.5559], ["Si", 0.1667, 0.5, 0.5125], ["Si", 0.3333, 0.8333, 0.5125], ["Si", 0.1667, 1.0, 0.5125], ["Si", 0.3333, 0.3333, 0.5125], ["Si", 0.5, 0.6667, 0.5125], ["Si", 0.5, 0.1667, 0.5125], ["Si", 0.6667, 0.5, 0.5125], ["Si", 0.8333, 0.8333, 0.5125], ["Si", 0.6667, 1.0, 0.5125], ["Si", 0.8333, 0.3333, 0.5125], ["Si", 0.0, 0.6667, 0.5125], ["Si", 0.0, 0.1667, 0.5125], ["C", 0.1667, 0.6667, 0.498], ["C", 0.3333, 0.0, 0.498], ["C", 0.1667, 0.1667, 0.498], ["C", 0.3333, 0.5, 0.498], ["C", 0.5, 0.8333, 0.498], ["C", 0.5, 0.3333, 0.498], ["C", 0.6667, 0.6667, 0.498], ["C", 0.8333, 0.0, 0.498], ["C", 0.6667, 0.1667, 0.498], ["C", 0.8333, 0.5, 0.498], ["C", 0.0, 0.8333, 0.498], ["C", 0.0, 0.3333, 0.498], ["Si", 0.1667, 0.6667, 0.4548], ["Si", 0.3333, 0.0, 0.4548], ["Si", 0.1667, 0.1667, 0.4548], ["Si", 0.3333, 0.5, 0.4548], ["Si", 0.5, 0.8333, 0.4548], ["Si", 0.5, 0.3333, 0.4548], ["Si", 0.6667, 0.6667, 0.4548], ["Si", 0.8333, 0.0, 0.4548], ["Si", 0.6667, 0.1667, 0.4548], ["Si", 0.8333, 0.5, 0.4548], ["Si", 0.0, 0.8333, 0.4548], ["Si", 0.0, 0.3333, 0.4548], ["C", 1.0, 0.5, 0.4405], ["C", 0.1667, 0.8333, 0.4405], ["C", 0.0, 0.0, 0.4405], ["C", 0.1667, 0.3333, 0.4405], ["C", 0.3333, 0.6667, 0.4405], ["C", 0.3333, 0.1667, 0.4405], ["C", 0.5, 0.5, 0.4405], ["C", 0.6667, 0.8333, 0.4405], ["C", 0.5, 1.0, 0.4405], ["C", 0.6667, 0.3333, 0.4405], ["C", 0.8333, 0.6667, 0.4405], ["C", 0.8333, 0.1667, 0.4405], ["Si", 1.0, 0.5, 0.3971], ["Si", 0.1667, 0.8333, 0.3971], ["Si", 0.0, 0.0, 0.3971], ["Si", 0.1667, 0.3333, 0.3971], ["Si", 0.3333, 0.6667, 0.3971], ["Si", 0.3333, 0.1667, 0.3971], ["Si", 0.5, 0.5, 0.3971], ["Si", 0.6667, 0.8333, 0.3971], ["Si", 0.5, 1.0, 0.3971], ["Si", 0.6667, 0.3333, 0.3971], ["Si", 0.8333, 0.6667, 0.3971], ["Si", 0.8333, 0.1667, 0.3971], ["C", 0.1667, 0.6667, 0.3827], ["C", 0.3333, 0.0, 0.3827], ["C", 0.1667, 0.1667, 0.3827], ["C", 0.3333, 0.5, 0.3827], ["C", 0.5, 0.8333, 0.3827], ["C", 0.5, 0.3333, 0.3827], ["C", 0.6667, 0.6667, 0.3827], ["C", 0.8333, 0.0, 0.3827], ["C", 0.6667, 0.1667, 0.3827], ["C", 0.8333, 0.5, 0.3827], ["C", 0.0, 0.8333, 0.3827], ["C", 0.0, 0.3333, 0.3827], ["H", 0.1667, 0.6667, 0.3581], ["H", 0.3333, 0.0, 0.3581], ["H", 0.1667, 0.1667, 0.3581], ["H", 0.3333, 0.5, 0.3581], ["H", 0.5, 0.8333, 0.3581], ["H", 0.5, 0.3333, 0.3581], ["H", 0.6667, 0.6667, 0.3581], ["H", 0.8333, 0.0, 0.3581], ["H", 0.6667, 0.1667, 0.3581], ["H", 0.8333, 0.5, 0.3581], ["H", 0.0, 0.8333, 0.3581], ["H", 0.0, 0.3333, 0.3581], ["Si", 0.0027, 0.5025, 0.9989], ["Si", 0.1689, 0.8338, 0.0007], ["Si", 0.9996, 0.9995, 0.0011], ["Si", 0.1681, 0.3293, 0.9983], ["Si", 0.3363, 0.6685, 0.0004], ["Si", 0.3347, 0.1644, 0.9975], ["Si", 0.5016, 0.5005, 0.9994], ["Si", 0.6698, 0.8364, 0.9989], ["Si", 0.504, 0.0026, 0.0011], ["Si", 0.6687, 0.3365, 0.9998], ["Si", 0.8352, 0.6683, 0.9996], ["Si", 0.8374, 0.1708, 0.9989], ["C", 0.1694, 0.6676, 0.0146], ["C", 0.3355, 0.0013, 0.0143], ["C", 0.1696, 0.1657, 0.0137], ["C", 0.3339, 0.4993, 0.0133], ["C", 0.5026, 0.8347, 0.0143], ["C", 0.4993, 0.3325, 0.0135], ["C", 0.668, 0.6674, 0.0137], ["C", 0.8343, 0.0028, 0.0144], ["C", 0.6702, 0.1701, 0.014], ["C", 0.8351, 0.5018, 0.014], ["C", 0.0011, 0.8328, 0.0145], ["C", 0.0044, 0.3355, 0.0133], ["Si", 0.167, 0.6666, 0.0577], ["Si", 0.3335, 0.0005, 0.0576], ["Si", 0.1677, 0.1669, 0.0573], ["Si", 0.3332, 0.4996, 0.0572], ["Si", 0.5005, 0.8335, 0.0576], ["Si", 0.4995, 0.3329, 0.0572], ["Si", 0.6669, 0.6667, 0.0573], ["Si", 0.8333, 0.0007, 0.0575], ["Si", 0.6676, 0.1675, 0.0575], ["Si", 0.8336, 0.5003, 0.0574], ["Si", 0.9999, 0.8329, 0.0578], ["Si", 0.001, 0.3336, 0.057], ["C", 0.1667, 0.5, 0.072], ["C", 0.3333, 0.8333, 0.072], ["C", 0.1667, 1.0, 0.072], ["C", 0.3333, 0.3333, 0.072], ["C", 0.5, 0.6667, 0.072], ["C", 0.5, 0.1667, 0.072], ["C", 0.6667, 0.5, 0.072], ["C", 0.8333, 0.8333, 0.072], ["C", 0.6667, 1.0, 0.072], ["C", 0.8333, 0.3333, 0.072], ["C", 0.0, 0.6667, 0.072], ["C", 0.0, 0.1667, 0.072], ["Si", 0.1667, 0.5, 0.1154], ["Si", 0.3333, 0.8333, 0.1154], ["Si", 0.1667, 1.0, 0.1154], ["Si", 0.3333, 0.3333, 0.1154], ["Si", 0.5, 0.6667, 0.1154], ["Si", 0.5, 0.1667, 0.1154], ["Si", 0.6667, 0.5, 0.1154], ["Si", 0.8333, 0.8333, 0.1154], ["Si", 0.6667, 1.0, 0.1154], ["Si", 0.8333, 0.3333, 0.1154], ["Si", 0.0, 0.6667, 0.1154], ["Si", 0.0, 0.1667, 0.1154], ["C", 0.1667, 0.6667, 0.1298], ["C", 0.3333, 0.0, 0.1298], ["C", 0.1667, 0.1667, 0.1298], ["C", 0.3333, 0.5, 0.1298], ["C", 0.5, 0.8333, 0.1298], ["C", 0.5, 0.3333, 0.1298], ["C", 0.6667, 0.6667, 0.1298], ["C", 0.8333, 0.0, 0.1298], ["C", 0.6667, 0.1667, 0.1298], ["C", 0.8333, 0.5, 0.1298], ["C", 0.0, 0.8333, 0.1298], ["C", 0.0, 0.3333, 0.1298], ["Si", 0.1667, 0.6667, 0.1731], ["Si", 0.3333, 0.0, 0.1731], ["Si", 0.1667, 0.1667, 0.1731], ["Si", 0.3333, 0.5, 0.1731], ["Si", 0.5, 0.8333, 0.1731], ["Si", 0.5, 0.3333, 0.1731], ["Si", 0.6667, 0.6667, 0.1731], ["Si", 0.8333, 0.0, 0.1731], ["Si", 0.6667, 0.1667, 0.1731], ["Si", 0.8333, 0.5, 0.1731], ["Si", 0.0, 0.8333, 0.1731], ["Si", 0.0, 0.3333, 0.1731], ["C", 1.0, 0.5, 0.1874], ["C", 0.1667, 0.8333, 0.1874], ["C", 0.0, 0.0, 0.1874], ["C", 0.1667, 0.3333, 0.1874], ["C", 0.3333, 0.6667, 0.1874], ["C", 0.3333, 0.1667, 0.1874], ["C", 0.5, 0.5, 0.1874], ["C", 0.6667, 0.8333, 0.1874], ["C", 0.5, 1.0, 0.1874], ["C", 0.6667, 0.3333, 0.1874], ["C", 0.8333, 0.6667, 0.1874], ["C", 0.8333, 0.1667, 0.1874], ["Si", 1.0, 0.5, 0.2307], ["Si", 0.1667, 0.8333, 0.2307], ["Si", 0.0, 0.0, 0.2307], ["Si", 0.1667, 0.3333, 0.2307], ["Si", 0.3333, 0.6667, 0.2307], ["Si", 0.3333, 0.1667, 0.2307], ["Si", 0.5, 0.5, 0.2307], ["Si", 0.6667, 0.8333, 0.2307], ["Si", 0.5, 1.0, 0.2307], ["Si", 0.6667, 0.3333, 0.2307], ["Si", 0.8333, 0.6667, 0.2307], ["Si", 0.8333, 0.1667, 0.2307], ["C", 0.1667, 0.6667, 0.2452], ["C", 0.3333, 0.0, 0.2452], ["C", 0.1667, 0.1667, 0.2452], ["C", 0.3333, 0.5, 0.2452], ["C", 0.5, 0.8333, 0.2452], ["C", 0.5, 0.3333, 0.2452], ["C", 0.6667, 0.6667, 0.2452], ["C", 0.8333, 0.0, 0.2452], ["C", 0.6667, 0.1667, 0.2452], ["C", 0.8333, 0.5, 0.2452], ["C", 0.0, 0.8333, 0.2452], ["C", 0.0, 0.3333, 0.2452], ["H", 0.1667, 0.6667, 0.2697], ["H", 0.3333, 0.0, 0.2697], ["H", 0.1667, 0.1667, 0.2697], ["H", 0.3333, 0.5, 0.2697], ["H", 0.5, 0.8333, 0.2697], ["H", 0.5, 0.3333, 0.2697], ["H", 0.6667, 0.6667, 0.2697], ["H", 0.8333, 0.0, 0.2697], ["H", 0.6667, 0.1667, 0.2697], ["H", 0.8333, 0.5, 0.2697], ["H", 0.0, 0.8333, 0.2697], ["H", 0.0, 0.3333, 0.2697], ["Sc", 0.2245, 0.7388, 0.8673], ["Sc", 0.2766, 0.9428, 0.8109], ["O", 0.6547, 0.3178, 0.6662], ["O", 0.7911, 0.2568, 0.7302], ["Sc", 0.6678, 0.5097, 0.9324], ["O", 0.5077, 0.4996, 0.6648], ["O", 0.3453, 0.336, 0.7171], ["O", 0.3769, 0.3376, 0.8373], ["Sc", 0.3371, 0.841, 0.9385], ["Sc", 0.3312, 0.1941, 0.7507], ["Sc", 0.4105, 0.7239, 0.8107], ["O", 0.08, 0.7618, 0.8431], ["Ti", 0.8945, 0.6039, 0.7008], ["Sc", 0.7718, 0.8892, 0.8214], ["Sc", 0.2928, 0.4562, 0.7502], ["O", 0.1368, 0.8706, 0.7751], ["O", 0.3868, 0.8708, 0.7813], ["O", 0.0357, 0.8912, 0.9096], ["Sc", 0.8389, 0.4302, 0.7613], ["O", 0.4179, 0.9943, 0.9037], ["O", 0.3182, 0.6092, 0.722], ["O", 0.6792, 0.8413, 0.9621], ["O", 0.2331, 0.0501, 0.8445], ["O", 0.3935, 0.879, 0.8417], ["Sc", 0.9256, 0.1957, 0.7482], ["O", 0.3339, 0.1521, 0.9592], ["O", 0.7228, 0.0374, 0.8419], ["O", 0.225, 0.2169, 0.8939], ["O", 0.8405, 0.5273, 0.9069], ["O", 0.5026, 0.0059, 0.9633], ["O", 0.8373, 0.673, 0.961], ["O", 0.9814, 0.0166, 0.829], ["Sc", 0.7396, 0.3741, 0.8756], ["O", 0.8172, 0.1641, 0.6659], ["O", 0.1848, 0.0409, 0.7187], ["O", 0.572, 0.1968, 0.8472], ["O", 0.4818, 0.9942, 0.6675], ["O", 0.5001, 0.5012, 0.9612], ["O", 0.9031, 0.0549, 0.911], ["Sc", 0.5394, 0.0675, 0.7608], ["O", 0.4767, 0.1541, 0.7213], ["Sc", 0.1857, 0.7153, 0.758], ["Sc", 0.6462, 0.6013, 0.7578], ["Sc", 0.1684, 0.1826, 0.8171], ["O", 0.4548, 0.4156, 0.7706], ["O", 0.642, 0.7353, 0.7201], ["O", 0.0999, 0.3297, 0.723], ["Sc", 0.1531, 0.1957, 0.6939], ["O", 0.2441, 0.567, 0.7823], ["O", 0.9894, 0.5216, 0.6666], ["Ti", 0.8934, 0.2119, 0.9204], ["Sc", 0.1478, 0.0969, 0.9316], ["O", 0.2397, 0.5876, 0.8452], ["O", 0.0174, 0.5667, 0.7254], ["Sc", 0.8282, 0.857, 0.9328], ["O", 0.0545, 0.3597, 0.9034], ["O", 0.8123, 0.8259, 0.7755], ["O", 0.6631, 0.2573, 0.7851], ["Sc", 0.0244, 0.9079, 0.8626], ["Ti", 0.6822, 0.8797, 0.7526], ["Sc", 0.5178, 0.3616, 0.6923], ["Sc", 0.2064, 0.3904, 0.8723], ["O", 0.1877, 0.6951, 0.9106], ["O", 0.566, 0.7308, 0.837], ["O", 0.393, 0.1354, 0.7885], ["O", 0.7188, 0.1918, 0.9022], ["O", 0.5929, 0.9606, 0.725], ["O", 0.8331, 0.677, 0.6656], ["O", 0.654, 0.8344, 0.6651], ["Sc", 0.3863, 0.2162, 0.8705], ["O", 0.0978, 0.308, 0.8327], ["O", 0.172, 0.8296, 0.9628], ["O", 0.0044, 0.5901, 0.7881], ["O", 0.3938, 0.5275, 0.8948], ["O", 0.1614, 0.3485, 0.6645], ["O", 0.9377, 0.3174, 0.7835], ["Sc", 0.8734, 0.6104, 0.8241], ["O", 0.0037, 0.5161, 0.9621], ["O", 0.9974, 0.0141, 0.666], ["O", 0.9322, 0.77, 0.7194], ["O", 0.6612, 0.3416, 0.9621], ["Sc", 0.8234, 0.8505, 0.6919], ["O", 0.7246, 0.036, 0.7791], ["Sc", 0.3328, 0.5014, 0.9382], ["O", 0.7338, 0.5267, 0.7871], ["Sc", 0.5477, 0.3469, 0.8085], ["O", 0.8801, 0.4149, 0.8386], ["O", 0.5492, 0.3268, 0.9038], ["O", 0.3176, 0.6621, 0.6648], ["Sc", 0.0135, 0.9323, 0.754], ["O", 0.9951, 0.9937, 0.9639], ["Sc", 0.5653, 0.0288, 0.8678], ["Sc", 0.1427, 0.5029, 0.6935], ["O", 0.1793, 0.3205, 0.9604], ["O", 0.6914, 0.6817, 0.9077], ["Sc", 0.5997, 0.6121, 0.8668], ["O", 0.6677, 0.4796, 0.8465], ["O", 0.1737, 0.8585, 0.6654], ["O", 0.3309, 0.1772, 0.6665], ["O", 0.1357, 0.1633, 0.7698], ["Sc", 0.0068, 0.6607, 0.9333], ["Sc", 0.6695, 0.1559, 0.6939], ["Sc", 0.4752, 0.7779, 0.6974], ["O", 0.3442, 0.6732, 0.962], ["Sc", 0.7754, 0.2084, 0.8155], ["O", 0.843, 0.1845, 0.9616], ["Sc", 0.544, 0.1716, 0.9333], ["Sc", 0.0777, 0.4714, 0.8138], ["O", 0.2962, 0.8473, 0.719], ["Ti", 0.2998, 0.9808, 0.6955], ["O", 0.7184, 0.4917, 0.7218], ["O", 0.8844, 0.0038, 0.7275], ["O", 0.5421, 0.7219, 0.7736], ["O", 0.8224, 0.7563, 0.8465]]}, "structure_after_r2scan": {"lattice_angstrom": [[9.228, 5.328, 0.0], [-9.228, 5.328, 0.0], [0.0, 0.0, 43.648]], "sites_fractional": [["Si", 0.9972, 0.5024, 0.6286], ["Si", 0.1669, 0.836, 0.6281], ["Si", 0.9997, 0.0014, 0.6281], ["Si", 0.1662, 0.3354, 0.6271], ["Si", 0.33, 0.6644, 0.6277], ["Si", 0.3336, 0.1683, 0.6281], ["Si", 0.5007, 0.5009, 0.628], ["Si", 0.6655, 0.8331, 0.6276], ["Si", 0.4955, 0.9977, 0.6286], ["Si", 0.6651, 0.3283, 0.628], ["Si", 0.832, 0.6651, 0.6275], ["Si", 0.8317, 0.1651, 0.6285], ["C", 0.1648, 0.6675, 0.6139], ["C", 0.3328, 0.0016, 0.6136], ["C", 0.1665, 0.1676, 0.6139], ["C", 0.3337, 0.5003, 0.6133], ["C", 0.4978, 0.8325, 0.6142], ["C", 0.5005, 0.3332, 0.6138], ["C", 0.6668, 0.6672, 0.6135], ["C", 0.833, 0.9999, 0.6137], ["C", 0.6641, 0.163, 0.6137], ["C", 0.8303, 0.4979, 0.614], ["C", 0.9989, 0.8334, 0.614], ["C", 0.9982, 0.3349, 0.6142], ["Si", 0.1662, 0.6667, 0.5704], ["Si", 0.3335, 0.0005, 0.5703], ["Si", 0.1667, 0.1666, 0.5703], ["Si", 0.3335, 0.5001, 0.5702], ["Si", 0.4996, 0.8333, 0.5705], ["Si", 0.5001, 0.3331, 0.5704], ["Si", 0.6667, 0.6667, 0.5702], ["Si", 0.8333, 0.9999, 0.5704], ["Si", 0.6659, 0.1656, 0.5704], ["Si", 0.8327, 0.4994, 0.5703], ["Si", 0.9997, 0.8334, 0.5704], ["Si", 0.9994, 0.3337, 0.5706], ["C", 0.1667, 0.5, 0.5559], ["C", 0.3333, 0.8333, 0.5559], ["C", 0.1667, 1.0, 0.5559], ["C", 0.3333, 0.3333, 0.5559], ["C", 0.5, 0.6667, 0.5559], ["C", 0.5, 0.1667, 0.5559], ["C", 0.6667, 0.5, 0.5559], ["C", 0.8333, 0.8333, 0.5559], ["C", 0.6667, 1.0, 0.5559], ["C", 0.8333, 0.3333, 0.5559], ["C", 0.0, 0.6667, 0.5559], ["C", 0.0, 0.1667, 0.5559], ["Si", 0.1667, 0.5, 0.5125], ["Si", 0.3333, 0.8333, 0.5125], ["Si", 0.1667, 1.0, 0.5125], ["Si", 0.3333, 0.3333, 0.5125], ["Si", 0.5, 0.6667, 0.5125], ["Si", 0.5, 0.1667, 0.5125], ["Si", 0.6667, 0.5, 0.5125], ["Si", 0.8333, 0.8333, 0.5125], ["Si", 0.6667, 1.0, 0.5125], ["Si", 0.8333, 0.3333, 0.5125], ["Si", 0.0, 0.6667, 0.5125], ["Si", 0.0, 0.1667, 0.5125], ["C", 0.1667, 0.6667, 0.498], ["C", 0.3333, 0.0, 0.498], ["C", 0.1667, 0.1667, 0.498], ["C", 0.3333, 0.5, 0.498], ["C", 0.5, 0.8333, 0.498], ["C", 0.5, 0.3333, 0.498], ["C", 0.6667, 0.6667, 0.498], ["C", 0.8333, 0.0, 0.498], ["C", 0.6667, 0.1667, 0.498], ["C", 0.8333, 0.5, 0.498], ["C", 0.0, 0.8333, 0.498], ["C", 0.0, 0.3333, 0.498], ["Si", 0.1667, 0.6667, 0.4548], ["Si", 0.3333, 0.0, 0.4548], ["Si", 0.1667, 0.1667, 0.4548], ["Si", 0.3333, 0.5, 0.4548], ["Si", 0.5, 0.8333, 0.4548], ["Si", 0.5, 0.3333, 0.4548], ["Si", 0.6667, 0.6667, 0.4548], ["Si", 0.8333, 0.0, 0.4548], ["Si", 0.6667, 0.1667, 0.4548], ["Si", 0.8333, 0.5, 0.4548], ["Si", 0.0, 0.8333, 0.4548], ["Si", 0.0, 0.3333, 0.4548], ["C", 1.0, 0.5, 0.4405], ["C", 0.1667, 0.8333, 0.4405], ["C", 0.0, 0.0, 0.4405], ["C", 0.1667, 0.3333, 0.4405], ["C", 0.3333, 0.6667, 0.4405], ["C", 0.3333, 0.1667, 0.4405], ["C", 0.5, 0.5, 0.4405], ["C", 0.6667, 0.8333, 0.4405], ["C", 0.5, 1.0, 0.4405], ["C", 0.6667, 0.3333, 0.4405], ["C", 0.8333, 0.6667, 0.4405], ["C", 0.8333, 0.1667, 0.4405], ["Si", 1.0, 0.5, 0.3971], ["Si", 0.1667, 0.8333, 0.3971], ["Si", 0.0, 0.0, 0.3971], ["Si", 0.1667, 0.3333, 0.3971], ["Si", 0.3333, 0.6667, 0.3971], ["Si", 0.3333, 0.1667, 0.3971], ["Si", 0.5, 0.5, 0.3971], ["Si", 0.6667, 0.8333, 0.3971], ["Si", 0.5, 1.0, 0.3971], ["Si", 0.6667, 0.3333, 0.3971], ["Si", 0.8333, 0.6667, 0.3971], ["Si", 0.8333, 0.1667, 0.3971], ["C", 0.1667, 0.6667, 0.3827], ["C", 0.3333, 0.0, 0.3827], ["C", 0.1667, 0.1667, 0.3827], ["C", 0.3333, 0.5, 0.3827], ["C", 0.5, 0.8333, 0.3827], ["C", 0.5, 0.3333, 0.3827], ["C", 0.6667, 0.6667, 0.3827], ["C", 0.8333, 0.0, 0.3827], ["C", 0.6667, 0.1667, 0.3827], ["C", 0.8333, 0.5, 0.3827], ["C", 0.0, 0.8333, 0.3827], ["C", 0.0, 0.3333, 0.3827], ["H", 0.1667, 0.6667, 0.3581], ["H", 0.3333, 0.0, 0.3581], ["H", 0.1667, 0.1667, 0.3581], ["H", 0.3333, 0.5, 0.3581], ["H", 0.5, 0.8333, 0.3581], ["H", 0.5, 0.3333, 0.3581], ["H", 0.6667, 0.6667, 0.3581], ["H", 0.8333, 0.0, 0.3581], ["H", 0.6667, 0.1667, 0.3581], ["H", 0.8333, 0.5, 0.3581], ["H", 0.0, 0.8333, 0.3581], ["H", 0.0, 0.3333, 0.3581], ["Si", 0.002, 0.5016, 0.9986], ["Si", 0.1705, 0.8338, 0.0006], ["Si", 0.9997, 0.9975, 0.0017], ["Si", 0.1626, 0.3274, 0.9989], ["Si", 0.3355, 0.6658, 0.9996], ["Si", 0.3315, 0.1636, 0.9987], ["Si", 0.4997, 0.4977, 0.9985], ["Si", 0.6693, 0.8354, 0.9986], ["Si", 0.5024, 0.0025, 0.0024], ["Si", 0.6676, 0.3353, 0.0006], ["Si", 0.8349, 0.667, 0.9996], ["Si", 0.8335, 0.169, 0.9995], ["C", 0.1692, 0.6662, 0.0141], ["C", 0.3343, 0.0006, 0.015], ["C", 0.1667, 0.1656, 0.0144], ["C", 0.3322, 0.4969, 0.0128], ["C", 0.5015, 0.8328, 0.014], ["C", 0.4987, 0.3321, 0.0136], ["C", 0.6666, 0.666, 0.0131], ["C", 0.8336, 0.0018, 0.0142], ["C", 0.6689, 0.1693, 0.0149], ["C", 0.8351, 0.5012, 0.014], ["C", 0.0014, 0.831, 0.0146], ["C", 0.0007, 0.3341, 0.0135], ["Si", 0.1671, 0.6664, 0.0574], ["Si", 0.3331, 0.0002, 0.0578], ["Si", 0.1669, 0.1668, 0.0575], ["Si", 0.3329, 0.4991, 0.057], ["Si", 0.5002, 0.8328, 0.0575], ["Si", 0.4994, 0.333, 0.0572], ["Si", 0.6665, 0.6663, 0.057], ["Si", 0.8331, 0.0005, 0.0574], ["Si", 0.6674, 0.1674, 0.0579], ["Si", 0.8338, 0.5005, 0.0574], ["Si", 0.0001, 0.8323, 0.0578], ["Si", 0.0001, 0.3334, 0.0571], ["C", 0.1667, 0.5, 0.072], ["C", 0.3333, 0.8333, 0.072], ["C", 0.1667, 1.0, 0.072], ["C", 0.3333, 0.3333, 0.072], ["C", 0.5, 0.6667, 0.072], ["C", 0.5, 0.1667, 0.072], ["C", 0.6667, 0.5, 0.072], ["C", 0.8333, 0.8333, 0.072], ["C", 0.6667, 1.0, 0.072], ["C", 0.8333, 0.3333, 0.072], ["C", 0.0, 0.6667, 0.072], ["C", 0.0, 0.1667, 0.072], ["Si", 0.1667, 0.5, 0.1154], ["Si", 0.3333, 0.8333, 0.1154], ["Si", 0.1667, 1.0, 0.1154], ["Si", 0.3333, 0.3333, 0.1154], ["Si", 0.5, 0.6667, 0.1154], ["Si", 0.5, 0.1667, 0.1154], ["Si", 0.6667, 0.5, 0.1154], ["Si", 0.8333, 0.8333, 0.1154], ["Si", 0.6667, 1.0, 0.1154], ["Si", 0.8333, 0.3333, 0.1154], ["Si", 0.0, 0.6667, 0.1154], ["Si", 0.0, 0.1667, 0.1154], ["C", 0.1667, 0.6667, 0.1298], ["C", 0.3333, 0.0, 0.1298], ["C", 0.1667, 0.1667, 0.1298], ["C", 0.3333, 0.5, 0.1298], ["C", 0.5, 0.8333, 0.1298], ["C", 0.5, 0.3333, 0.1298], ["C", 0.6667, 0.6667, 0.1298], ["C", 0.8333, 0.0, 0.1298], ["C", 0.6667, 0.1667, 0.1298], ["C", 0.8333, 0.5, 0.1298], ["C", 0.0, 0.8333, 0.1298], ["C", 0.0, 0.3333, 0.1298], ["Si", 0.1667, 0.6667, 0.1731], ["Si", 0.3333, 0.0, 0.1731], ["Si", 0.1667, 0.1667, 0.1731], ["Si", 0.3333, 0.5, 0.1731], ["Si", 0.5, 0.8333, 0.1731], ["Si", 0.5, 0.3333, 0.1731], ["Si", 0.6667, 0.6667, 0.1731], ["Si", 0.8333, 0.0, 0.1731], ["Si", 0.6667, 0.1667, 0.1731], ["Si", 0.8333, 0.5, 0.1731], ["Si", 0.0, 0.8333, 0.1731], ["Si", 0.0, 0.3333, 0.1731], ["C", 1.0, 0.5, 0.1874], ["C", 0.1667, 0.8333, 0.1874], ["C", 0.0, 0.0, 0.1874], ["C", 0.1667, 0.3333, 0.1874], ["C", 0.3333, 0.6667, 0.1874], ["C", 0.3333, 0.1667, 0.1874], ["C", 0.5, 0.5, 0.1874], ["C", 0.6667, 0.8333, 0.1874], ["C", 0.5, 1.0, 0.1874], ["C", 0.6667, 0.3333, 0.1874], ["C", 0.8333, 0.6667, 0.1874], ["C", 0.8333, 0.1667, 0.1874], ["Si", 1.0, 0.5, 0.2307], ["Si", 0.1667, 0.8333, 0.2307], ["Si", 0.0, 0.0, 0.2307], ["Si", 0.1667, 0.3333, 0.2307], ["Si", 0.3333, 0.6667, 0.2307], ["Si", 0.3333, 0.1667, 0.2307], ["Si", 0.5, 0.5, 0.2307], ["Si", 0.6667, 0.8333, 0.2307], ["Si", 0.5, 1.0, 0.2307], ["Si", 0.6667, 0.3333, 0.2307], ["Si", 0.8333, 0.6667, 0.2307], ["Si", 0.8333, 0.1667, 0.2307], ["C", 0.1667, 0.6667, 0.2452], ["C", 0.3333, 0.0, 0.2452], ["C", 0.1667, 0.1667, 0.2452], ["C", 0.3333, 0.5, 0.2452], ["C", 0.5, 0.8333, 0.2452], ["C", 0.5, 0.3333, 0.2452], ["C", 0.6667, 0.6667, 0.2452], ["C", 0.8333, 0.0, 0.2452], ["C", 0.6667, 0.1667, 0.2452], ["C", 0.8333, 0.5, 0.2452], ["C", 0.0, 0.8333, 0.2452], ["C", 0.0, 0.3333, 0.2452], ["H", 0.1667, 0.6667, 0.2697], ["H", 0.3333, 0.0, 0.2697], ["H", 0.1667, 0.1667, 0.2697], ["H", 0.3333, 0.5, 0.2697], ["H", 0.5, 0.8333, 0.2697], ["H", 0.5, 0.3333, 0.2697], ["H", 0.6667, 0.6667, 0.2697], ["H", 0.8333, 0.0, 0.2697], ["H", 0.6667, 0.1667, 0.2697], ["H", 0.8333, 0.5, 0.2697], ["H", 0.0, 0.8333, 0.2697], ["H", 0.0, 0.3333, 0.2697], ["Sc", 0.2325, 0.7039, 0.8663], ["Sc", 0.2876, 0.9222, 0.8123], ["O", 0.66, 0.3127, 0.6661], ["O", 0.7883, 0.2248, 0.7315], ["Sc", 0.6675, 0.4965, 0.9325], ["O", 0.5077, 0.4994, 0.6653], ["O", 0.3564, 0.322, 0.718], ["O", 0.3951, 0.3173, 0.8408], ["Sc", 0.3552, 0.8462, 0.9389], ["Sc", 0.3433, 0.1765, 0.751], ["Sc", 0.4269, 0.7057, 0.81], ["O", 0.0966, 0.7388, 0.8417], ["Ti", 0.9015, 0.5875, 0.7004], ["Sc", 0.7969, 0.876, 0.8208], ["Sc", 0.3009, 0.4372, 0.7504], ["O", 0.1483, 0.8522, 0.7756], ["O", 0.4015, 0.8586, 0.7819], ["O", 0.0367, 0.8782, 0.9101], ["Sc", 0.8464, 0.4074, 0.761], ["O", 0.4889, 0.9942, 0.9059], ["O", 0.3247, 0.5892, 0.7218], ["O", 0.6813, 0.8418, 0.9615], ["O", 0.2572, 0.0235, 0.8493], ["O", 0.4043, 0.8538, 0.8424], ["Sc", 0.9355, 0.1744, 0.7485], ["O", 0.3177, 0.151, 0.9616], ["O", 0.7539, 0.0252, 0.842], ["O", 0.2557, 0.2072, 0.8955], ["O", 0.8547, 0.5314, 0.9062], ["O", 0.5068, 0.0095, 0.9649], ["O", 0.8385, 0.6697, 0.9609], ["O", 0.0112, 0.9914, 0.8275], ["Sc", 0.767, 0.3686, 0.8771], ["O", 0.8224, 0.1602, 0.6657], ["O", 0.1938, 0.0279, 0.7186], ["O", 0.6019, 0.1765, 0.8476], ["O", 0.4848, 0.9941, 0.6672], ["O", 0.4951, 0.4927, 0.9602], ["O", 0.9534, 0.0841, 0.9159], ["Sc", 0.5591, 0.0453, 0.7589], ["O", 0.4831, 0.1316, 0.7225], ["Sc", 0.1933, 0.6953, 0.7582], ["Sc", 0.6565, 0.5801, 0.7579], ["Sc", 0.1971, 0.1607, 0.8163], ["O", 0.4639, 0.3969, 0.7717], ["O", 0.6531, 0.7114, 0.7194], ["O", 0.1073, 0.3128, 0.7232], ["Sc", 0.1648, 0.1841, 0.6932], ["O", 0.2548, 0.5511, 0.7817], ["O", 0.995, 0.513, 0.6667], ["Ti", 0.9644, 0.2481, 0.9262], ["Sc", 0.1524, 0.0838, 0.9324], ["O", 0.2627, 0.5639, 0.8434], ["O", 0.0201, 0.5435, 0.7255], ["Sc", 0.8334, 0.8527, 0.934], ["O", 0.131, 0.3903, 0.9054], ["O", 0.8223, 0.8028, 0.7754], ["O", 0.6626, 0.2308, 0.7852], ["Sc", 0.0435, 0.8839, 0.8631], ["Ti", 0.6937, 0.8579, 0.7521], ["Sc", 0.5238, 0.3591, 0.6908], ["Sc", 0.2501, 0.3744, 0.8697], ["O", 0.2022, 0.7127, 0.9096], ["O", 0.5879, 0.7228, 0.8361], ["O", 0.3797, 0.1255, 0.7934], ["O", 0.8021, 0.2267, 0.9036], ["O", 0.5974, 0.9312, 0.7243], ["O", 0.8356, 0.6648, 0.6657], ["O", 0.6651, 0.8289, 0.6653], ["Sc", 0.4119, 0.1942, 0.8742], ["O", 0.1247, 0.2875, 0.8309], ["O", 0.1818, 0.832, 0.9627], ["O", 0.0151, 0.5672, 0.7873], ["O", 0.4253, 0.5194, 0.894], ["O", 0.1657, 0.3387, 0.6648], ["O", 0.9425, 0.294, 0.7838], ["Sc", 0.8888, 0.5906, 0.823], ["O", 0.006, 0.5121, 0.9614], ["O", 0.002, 0.0067, 0.6661], ["O", 0.9438, 0.754, 0.7192], ["O", 0.6676, 0.3403, 0.9629], ["Sc", 0.8344, 0.8363, 0.6914], ["O", 0.7316, 0.0107, 0.7789], ["Sc", 0.3233, 0.4905, 0.9351], ["O", 0.745, 0.5036, 0.7866], ["Sc", 0.5574, 0.3291, 0.8094], ["O", 0.9014, 0.4016, 0.8384], ["O", 0.5833, 0.3052, 0.905], ["O", 0.3226, 0.6548, 0.6653], ["Sc", 0.0266, 0.9151, 0.754], ["O", 0.9966, 0.9839, 0.9648], ["Sc", 0.5819, 0.9974, 0.866], ["Sc", 0.1484, 0.489, 0.6935], ["O", 0.1553, 0.3167, 0.9605], ["O", 0.7076, 0.6808, 0.9075], ["Sc", 0.6252, 0.6049, 0.8665], ["O", 0.6845, 0.4628, 0.8462], ["O", 0.177, 0.851, 0.6654], ["O", 0.3367, 0.1751, 0.6665], ["O", 0.1436, 0.1446, 0.769], ["Sc", 0.0162, 0.6676, 0.9334], ["Sc", 0.672, 0.145, 0.693], ["Sc", 0.4891, 0.7466, 0.6971], ["O", 0.3443, 0.6673, 0.961], ["Sc", 0.7816, 0.1928, 0.8169], ["O", 0.8275, 0.1819, 0.9615], ["Sc", 0.6375, 0.1719, 0.9354], ["Sc", 0.0921, 0.4446, 0.8135], ["O", 0.2944, 0.8279, 0.7194], ["Ti", 0.3082, 0.964, 0.6956], ["O", 0.7258, 0.4745, 0.7215], ["O", 0.8895, 0.9807, 0.7283], ["O", 0.5499, 0.6969, 0.7723], ["O", 0.8404, 0.7387, 0.8462]]}, "definitions": "The barrier for holes is the channel's valence edge less the insulator's, and that for electrons is the insulator's conduction edge less the channel's. By our own rule, the glass's valence edge passes over one filled level for every 20 anions, which in oxides usually puts it 0.2 to 0.7 eV under the highest, and with nitrogen can put it further. Its conduction edge passes over up to as many empty levels that are spread over fewer than ten atoms.", "run_times": ["r²SCAN and HSE06 on the channel's crystal (8 atoms): 8 s on 16 vCPUs (Intel Xeon).", "melt, quench and vibrations of the glass with PET-MAD, 6 runs (107 atoms): 843 to 2,579 s each on 4 vCPUs (AMD EPYC, Intel Xeon).", "r²SCAN relaxation of the glass in the DFT code, 6 runs (107 atoms): 112 to 382 s each on 16 vCPUs (AMD EPYC, Intel Xeon).", "levels of the glass in the DFT code, once with HSE06 and twice with dielectric-dependent PBE0, 6 runs (107 atoms): 259 to 452 s each on 16 vCPUs (AMD EPYC, Intel Xeon).", "melt and quench of the insulator on the channel with PET-MAD, 10 runs (282 atoms): 855 to 9,969 s each on 16 vCPUs (AMD EPYC, Intel Xeon).", "r²SCAN relaxation of the stack in the DFT code, 10 runs (378 atoms): 198 to 500 s each on 16 vCPUs (AMD EPYC, Intel Xeon)."]}